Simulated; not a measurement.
{"formula": "KAg5S3", "space_group": "P-62c", "property": "point defect", "of": {"defect": "interstitial H"}, "method": {"name": "r²SCAN supercell at one k-point, searched from several starting structures in PBEsol, corrected for its size, and set against HSE06's band edges", "program": "VASP 6.6.1, with our DFT code for the band edges and the permittivity, and pydefect 0.10.1 for the correction", "known_error": "Hydrogen's levels were 0.07 eV from measured ones on average in eight semiconductors; formation energies were 0.5 eV off for Schottky and Frenkel pairs, nearly all in halides, and a like calculation of neutral oxygen vacancies was 0.8 eV off."}, "notes": ["Charges from +1 to −1 were calculated, in a supercell of 108 atoms whose images lie 13.4 Å apart. There, at one mean-value k-point, away from Γ, VASP relaxed twelve defect structures with PBEsol, and then, with r²SCAN, the best at each charge that the defect held. A relaxation stops, often at its first step in the second functional, once it is predicted to gain under 4 meV more in the first or 8 meV in the second, and that gain is counted. One that runs out of steps may have up to 50 meV left. The size correction (after Kumagai and Oba) uses a static permittivity of 8.8 to 10.4 by axis.", "Aligned by the mean electrostatic potential, HSE06's valence-band top lies 0.45 eV below r²SCAN's, and its conduction-band bottom 0.03 eV below r²SCAN's, whose gap is 0.79 eV with the supercell's settings. Unless it is said below, a deep level stays put while those edges move, so its depth changes by that edge's shift.", "H₂ is taken as no richer than at 1000 K and 1 bar, and all else is at 0 K. Steam and hydrogen's other gaseous compounds are counted only as solids at 0 K, so in a crystal that hydrogen reduces easily the true formation energy is higher.", "Only its likeliest places were calculated, so a lower one may have been missed. Only the nearest neighbours are listed, so longer bonds may be left out.", "The remaining notes are on the crystal's structure and ground state.", "r²SCAN puts Cu's and Ag's filled d levels too high, so such a compound's gap is typically 0.6 to 1.1 eV too narrow, and can close."], "values": {"host_band_gap_eV": 1.21, "stable_charges": [1, 0], "transition_levels": [{"charges": "+1/0", "above_valence_band_eV": 1.18, "below_conduction_band_eV": 0.03, "kind": "shallow donor"}], "formation_energy_with_fermi_level_at_valence_band_top_eV": {"+1": 0.44, "0": 1.62, "-1": 3.08}, "formation_energy_with_fermi_level_in_mid_gap_eV": 1.04, "growth_for_these_energies": {"favours_the_defect": "most", "chemical_potentials_from_elements_at_0_K_eV": {"H": -0.71}, "in_equilibrium_with": ["H₂ gas at 1000 K and 1 bar"]}}, "structure": {"cell": {"a": 13.358, "c": 7.929}, "sites": [["K", "2a", 0, 0, 0], ["K", "4f", "1/3", "2/3", 0.0006], ["Ag", "6g", 0.475, 0, 0], ["Ag", "6h", 0.3085, 0.0036, 0.25], ["Ag", "6h", 0.3574, 0.3579, 0.25], ["Ag", "12i", 0.1541, 0.8208, 0.0004], ["S", "6h", 0.0895, 0.8728, 0.25], ["S", "6h", 0.1167, 0.5397, 0.25], ["S", "6h", 0.449, 0.2239, 0.25]], "relaxed_in": "r²SCAN", "starting_structure": "a measured one from the Crystallography Open Database"}, "ground_state": {"method": "r²SCAN", "program": "our DFT code", "energy_above_hull_meV_per_atom": 0, "magnetic_order": "none"}, "notes_on_the_results": {"notes": ["The level (+1/0) is shallow: no deeper state of its electron was found by a search that began in PBEsol, and a hydrogen-like model with a calculated band mass of 0.18 free-electron masses binds it by roughly 0.026 eV. No negative state was found to be stable in the gap (though the crossing (+1/−1) lies only 0.12 eV inside the conduction band).", "At a charge of +1, it has 1 S at 1.35 Å, and one Ag atom has moved 0.9 Å away from it.", "At a charge of −1 it or the atoms near it can rearrange, but the best such structure that was found misses being stable by 0.26 eV where it comes nearest: it has 5 Ag at 1.99 to 2.28 Å."]}, "run_times": {"this_property": ["Our DFT code, r²SCAN single point (54 atoms, 12 k-points): 67 s on 4 vCPUs (Intel Xeon).", "Our DFT code, HSE06 single point, 2 runs (54 atoms, 12 k-points): 7.3 to 8.2 min each on 32 vCPUs (Intel Xeon).", "Our DFT code, r²SCAN single point with band energies (54 atoms, 36 k-points, bands at 4 k-points): 53 s on 16 vCPUs (Intel Xeon).", "Our DFT code, r²SCAN DFPT Γ-point phonons, permittivity and Born charges with their ground state (54 atoms, 36 k-points, 96-point k-mesh for the density and further k-points of its own for the field's response): 31 min on 16 vCPUs (Intel Xeon).", "pydefect, finite-size charge corrections, 12 runs: 2 to 3 s each on 4 vCPUs (AMD EPYC), summing to 29 s.", "Its runs, timed or not, include those on the perfect crystal, and any on an element, but not those behind its hull of competing phases."]}}